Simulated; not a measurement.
{"material": "amorphous Ta₀.₉Sn₀.₁O₂.₄₅ on 4H-SiC", "family": "amorphous insulators on GaN and silicon carbide", "design": {"channel": "4H-SiC", "host": "Ta", "guest": "Sn", "share": 0.1, "nitrogen": 0}, "what": "one cell of amorphous Ta₀.₉Sn₀.₁O₂.₄₅", "formula": "Sn3Ta26O71", "method": "Quenched from the melt with the learned potential PET-MAD, which also gave the vibrations, and relaxed with its cell in r²SCAN (our DFT code). The gap with vibrations is from one snapshot, so its difference from the gap at rest is noisy. A gap is at Γ. It passes over one filled level for every 20 anions, and up to as many empty ones that are spread over fewer than ten atoms. The optical permittivity is from r²SCAN in VASP.", "check_against_measurements": {"summary": "Barriers for holes were compared with 18 photoemission values from three groups, mostly of simple oxides on GaN. A change of insulator within one group's values was 0.63 eV off, against 1.03 eV for predicting no change, but among the metal oxides alone it was hardly better than predicting no change. Barriers for electrons failed the same check (1.6 eV off, no better than no change), and oxynitrides, the interface's own dipole and the other properties are unchecked.", "properties": {"barrier for holes": {"bar": "missed, with an error in a change of 0.63 eV, where 0.5 was allowed and predicting no change gives 1.03", "least_change_taken_as_resolved": "0.65 eV"}}, "failed": {"barrier for electrons": "an error in a change of 1.63 eV, against a bar of 0.50 and 1.60 for predicting no change"}}, "known_limit": "Against 12 measured cases on GaN and SiC, ten of this method's conduction edges were within about 0.8 eV, as often high as low. MgO's was about 3 eV too low, and that of an oxide of Al and Ti 1.5 eV too high. So a change in the barrier for electrons between insulators was no better than predicting none.", "caveats": ["By our own rule, a cell is partly crystallised if its cations' strongest Bragg peak is over half a perfect crystal's. Glassy ones have 0.15 to 0.4 of it, and some lie between.", "The hybrid's gaps of these glasses can miss those of real films by about 2 eV either way. Silica's is 9.9 eV against a measured 8.9 (Afanas'ev and Stesmans, 2000), and MgO's barriers on GaN are 2.3 eV for holes and 0.1 for electrons, against a measured 1.2 and 2.8 (Supardan and colleagues, 2019)."], "quench_ps": 13.8, "partly_crystallised": false, "density_g_cm3": 6.974, "optical_permittivity_zz": 4.012, "gap_ev": {"r2scan": 3.629, "hse06": 4.704, "dielectric_dependent_pbe0": 5.462, "dielectric_dependent_pbe0_with_vibrations": 5.609}, "cations": {"Sn": {"anions_around": 5.333, "median_bond_angstrom": 2.022}, "Ta": {"anions_around": 5.577, "median_bond_angstrom": 1.953}}, "largest_force_left_ev_angstrom": 0.044, "structure_from_learned_potential": {"lattice_angstrom": [[11.425, 0.0, 0.0], [0.0, 11.425, 0.0], [0.0, 0.0, 11.425]], "sites_fractional": [["Sn", 0.6133, 0.1827, 0.6881], ["O", 0.4982, 0.5348, 0.8695], ["O", 0.8615, 0.5146, 0.5467], ["O", 0.1927, 0.7199, 0.5894], ["Ta", 0.7673, 0.228, 0.1882], ["Ta", 0.5651, 0.6577, 0.9608], ["Ta", 0.4701, 0.1002, 0.2445], ["Ta", 0.2696, 0.0822, 0.4095], ["O", 0.1584, 0.2048, 0.3079], ["O", 0.0163, 0.1156, 0.8469], ["O", 0.7525, 0.1602, 0.7984], ["Ta", 0.9873, 0.4079, 0.5682], ["O", 0.4271, 0.7734, 0.3408], ["O", 0.482, 0.6993, 0.0933], ["O", 0.9045, 0.1381, 0.2379], ["Ta", 0.8372, 0.4634, 0.9533], ["Ta", 0.1337, 0.8099, 0.0304], ["O", 0.3502, 0.5672, 0.2233], ["Ta", 0.6387, 0.9745, 0.4965], ["O", 0.0804, 0.5224, 0.298], ["O", 0.0871, 0.9453, 0.6967], ["O", 0.8496, 0.3293, 0.6464], ["O", 0.243, 0.1812, 0.5458], ["O", 0.6285, 0.626, 0.296], ["O", 0.4097, 0.8114, 0.6355], ["Ta", 0.0697, 0.8475, 0.3479], ["O", 0.9847, 0.7395, 0.0599], ["O", 0.3607, 0.3692, 0.7113], ["Ta", 0.7288, 0.4673, 0.6449], ["Ta", 0.3246, 0.7712, 0.4983], ["Sn", 0.6908, 0.494, 0.2007], ["O", 0.9181, 0.0882, 0.6415], ["O", 0.3496, 0.4343, 0.0131], ["O", 0.5936, 0.9576, 0.8677], ["Ta", 0.5617, 0.6591, 0.4393], ["Ta", 0.6019, 0.0915, 0.9555], ["O", 0.0535, 0.5273, 0.6855], ["Ta", 0.0004, 0.6139, 0.1755], ["O", 0.0825, 0.1837, 0.0781], ["O", 0.9684, 0.7499, 0.7103], ["Ta", 0.9084, 0.2068, 0.7666], ["O", 0.7252, 0.6345, 0.7057], ["O", 0.1877, 0.377, 0.1615], ["O", 0.9996, 0.4841, 0.0462], ["O", 0.3015, 0.9427, 0.4877], ["O", 0.5342, 0.4238, 0.182], ["Ta", 0.1191, 0.6684, 0.7262], ["O", 0.7994, 0.9374, 0.5048], ["O", 0.6131, 0.3507, 0.6498], ["O", 0.2323, 0.1657, 0.7732], ["O", 0.6274, 0.1735, 0.2426], ["O", 0.3994, 0.2346, 0.1775], ["Ta", 0.3428, 0.7246, 0.2004], ["O", 0.6662, 0.1354, 0.5313], ["O", 0.0988, 0.0186, 0.3738], ["Ta", 0.1507, 0.3792, 0.3407], ["Ta", 0.3453, 0.4652, 0.8479], ["O", 0.7524, 0.4407, 0.8172], ["O", 0.8916, 0.611, 0.8884], ["O", 0.504, 0.0523, 0.0779], ["O", 0.2664, 0.5911, 0.7878], ["O", 0.5446, 0.0015, 0.6498], ["O", 0.7, 0.7524, 0.9188], ["O", 0.4162, 0.157, 0.398], ["O", 0.1719, 0.6801, 0.1468], ["O", 0.3231, 0.959, 0.8146], ["Ta", 0.1595, 0.0243, 0.8167], ["O", 0.0069, 0.848, 0.4967], ["Ta", 0.2202, 0.2906, 0.6622], ["Sn", 0.101, 0.3455, 0.0062], ["O", 0.5704, 0.988, 0.3511], ["Ta", 0.3724, 0.4009, 0.1777], ["O", 0.7359, 0.1335, 0.0421], ["Ta", 0.8123, 0.7276, 0.8002], ["O", 0.1398, 0.7453, 0.8789], ["O", 0.4062, 0.6253, 0.4958], ["O", 0.2132, 0.7689, 0.3525], ["Ta", 0.4625, 0.8964, 0.7671], ["O", 0.3196, 0.0194, 0.2573], ["O", 0.1322, 0.9659, 0.9668], ["O", 0.2945, 0.8362, 0.0833], ["O", 0.608, 0.8001, 0.5056], ["O", 0.4798, 0.7611, 0.8555], ["O", 0.7762, 0.3552, 0.0715], ["O", 0.9667, 0.7389, 0.289], ["O", 0.1674, 0.4022, 0.5303], ["O", 0.6879, 0.5515, 0.0247], ["O", 0.0503, 0.2863, 0.6811], ["Ta", 0.0608, 0.0977, 0.214], ["O", 0.6306, 0.5415, 0.5263], ["O", 0.193, 0.3746, 0.8623], ["Ta", 0.9232, 0.9253, 0.6246], ["O", 0.8084, 0.8886, 0.7399], ["O", 0.9397, 0.3295, 0.8974], ["O", 0.9946, 0.3411, 0.4202], ["O", 0.5275, 0.1899, 0.8443], ["O", 0.069, 0.9296, 0.1823], ["O", 0.3128, 0.3886, 0.3443], ["O", 0.7595, 0.3569, 0.2893], ["O", 0.848, 0.5663, 0.1901]]}, "structure_after_r2scan": {"lattice_angstrom": [[11.427, 0.015, -0.113], [0.015, 11.809, -0.049], [-0.113, -0.049, 10.936]], "sites_fractional": [["Sn", 0.6095, 0.1829, 0.6758], ["O", 0.4924, 0.5491, 0.8504], ["O", 0.8525, 0.505, 0.5456], ["O", 0.1908, 0.7179, 0.5862], ["Ta", 0.7677, 0.2348, 0.203], ["Ta", 0.5658, 0.66, 0.9553], ["Ta", 0.4713, 0.1068, 0.2453], ["Ta", 0.2729, 0.0794, 0.4164], ["O", 0.1537, 0.2032, 0.3183], ["O", 0.0162, 0.12, 0.849], ["O", 0.7449, 0.1633, 0.8029], ["Ta", 0.982, 0.4034, 0.5682], ["O", 0.4298, 0.7705, 0.3401], ["O", 0.4777, 0.6919, 0.0919], ["O", 0.906, 0.1445, 0.2537], ["Ta", 0.8408, 0.4641, 0.9661], ["Ta", 0.132, 0.8157, 0.027], ["O", 0.3441, 0.5643, 0.2274], ["Ta", 0.6405, 0.9688, 0.4888], ["O", 0.0848, 0.5185, 0.2908], ["O", 0.0813, 0.9524, 0.6966], ["O", 0.8447, 0.3244, 0.644], ["O", 0.2429, 0.1743, 0.5583], ["O", 0.6422, 0.6324, 0.2961], ["O", 0.4103, 0.8151, 0.6387], ["Ta", 0.0665, 0.8462, 0.3426], ["O", 0.9863, 0.741, 0.0504], ["O", 0.3607, 0.3705, 0.7087], ["Ta", 0.7229, 0.4614, 0.6463], ["Ta", 0.3249, 0.7712, 0.4992], ["Sn", 0.6959, 0.4966, 0.2041], ["O", 0.9058, 0.0843, 0.6423], ["O", 0.3627, 0.431, 0.0125], ["O", 0.6038, 0.9639, 0.8704], ["Ta", 0.5638, 0.6633, 0.4404], ["Ta", 0.6132, 0.1009, 0.9497], ["O", 0.0487, 0.5272, 0.6757], ["Ta", 0.0111, 0.6125, 0.1645], ["O", 0.0777, 0.1829, 0.0798], ["O", 0.9664, 0.7469, 0.7113], ["Ta", 0.9035, 0.204, 0.7651], ["O", 0.7211, 0.6299, 0.7112], ["O", 0.1924, 0.367, 0.158], ["O", 0.0151, 0.4813, 0.0364], ["O", 0.3059, 0.9392, 0.4842], ["O", 0.537, 0.4306, 0.2042], ["Ta", 0.1145, 0.6653, 0.7222], ["O", 0.8017, 0.9356, 0.4904], ["O", 0.6105, 0.3447, 0.6367], ["O", 0.2321, 0.169, 0.7919], ["O", 0.6296, 0.1832, 0.259], ["O", 0.4076, 0.2426, 0.1832], ["Ta", 0.3422, 0.7173, 0.1974], ["O", 0.6732, 0.125, 0.5236], ["O", 0.1055, 0.0131, 0.3773], ["Ta", 0.1506, 0.3755, 0.3385], ["Ta", 0.3468, 0.4688, 0.8462], ["O", 0.7515, 0.4398, 0.8202], ["O", 0.8898, 0.6038, 0.8881], ["O", 0.512, 0.0667, 0.0747], ["O", 0.2506, 0.5872, 0.8008], ["O", 0.5431, 0.9998, 0.6414], ["O", 0.7046, 0.7506, 0.9296], ["O", 0.4237, 0.1469, 0.4131], ["O", 0.1743, 0.6727, 0.1285], ["O", 0.3246, 0.9667, 0.8146], ["Ta", 0.1604, 0.0292, 0.8205], ["O", 0.0054, 0.8479, 0.496], ["Ta", 0.2175, 0.2892, 0.6732], ["Sn", 0.0997, 0.3354, 0.9995], ["O", 0.571, 0.9831, 0.3368], ["Ta", 0.3788, 0.4025, 0.188], ["O", 0.7425, 0.1411, 0.0523], ["Ta", 0.8123, 0.7224, 0.8036], ["O", 0.1468, 0.7629, 0.868], ["O", 0.4075, 0.6316, 0.4995], ["O", 0.2126, 0.7728, 0.3446], ["Ta", 0.4658, 0.9067, 0.7707], ["O", 0.3158, 0.0381, 0.2483], ["O", 0.1347, 0.9718, 0.975], ["O", 0.2911, 0.8367, 0.0902], ["O", 0.6135, 0.7997, 0.5093], ["O", 0.4841, 0.7746, 0.8601], ["O", 0.7686, 0.3553, 0.0761], ["O", 0.9741, 0.7242, 0.2887], ["O", 0.1646, 0.3916, 0.5336], ["O", 0.6748, 0.5457, 0.0211], ["O", 0.0448, 0.2808, 0.6806], ["Ta", 0.0574, 0.0978, 0.2201], ["O", 0.6223, 0.5427, 0.5285], ["O", 0.1921, 0.3731, 0.8546], ["Ta", 0.9186, 0.9254, 0.625], ["O", 0.8052, 0.881, 0.7371], ["O", 0.9358, 0.3263, 0.9032], ["O", 0.9906, 0.3471, 0.4094], ["O", 0.522, 0.186, 0.8341], ["O", 0.0521, 0.9292, 0.1825], ["O", 0.313, 0.3868, 0.3544], ["O", 0.7647, 0.3683, 0.3012], ["O", 0.8536, 0.5563, 0.1496]]}, "run_times": ["r²SCAN and HSE06 on the channel's crystal in our DFT code (8 atoms): 8 s on 16 vCPUs (Intel Xeon).", "melt, quench and vibrations of the glass with PET-MAD, 6 runs (100 atoms): 911 to 2,819 s each on 4 vCPUs (AMD EPYC, Intel Xeon).", "r²SCAN relaxation of the glass in our DFT code, 6 runs (100 atoms): 251 to 577 s each on 16 vCPUs (Intel Xeon).", "levels of the glass in our DFT code, once with HSE06 and twice with dielectric-dependent PBE0, 6 runs (100 atoms): 369 to 763 s each on 16 vCPUs (Intel Xeon).", "melt and quench of the insulator on the channel with PET-MAD, 10 runs (273 atoms): 1,019 to 1,316 s each on 16 vCPUs (AMD EPYC).", "r²SCAN relaxation of the stack in our DFT code, 10 runs (369 atoms): 295 to 936 s each on 16 vCPUs (Intel Xeon)."]}